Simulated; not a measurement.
{"formula": "SnGeTe2", "space_group": "R3m", "property": "surface energy and band edges", "of": {"face": "(0 1 -1 2)", "terminations": ["half a plane of Sn, with Te at 0.68 Å beneath it as cut", "half a plane of Sn, with Te at 1.50 Å beneath it as cut"]}, "method": {"name": "r²SCAN+rVV10 on a slab", "program": "dft"}, "notes": ["The cut leaves half of one plane on each side, and a face that ends in a whole plane can have very different values.", "The cut breaks 5.6 Ge–Te (2.81 to 3.26 Å) and 4.2 Sn–Te (2.96 Å) bonds per nm², for the two new faces together.", "The slab's two sides differ, so its energy and stress are their means, and any pair of numbers is in the order of the terminations.", "The slab is bare and stoichiometric. A learned potential (PET-OMat) chose its cut.", "The values leave out spin–orbit coupling.", "The remaining notes are on the crystal's structure and ground state.", "With spin–orbit coupling a gap in r²SCAN+rVV10 is usually too narrow, so it needn't be nearer the real one than the gap without."], "caution": "Some of these results are doubtful; see the notes after them.", "values": {"mean_surface_energy_J_per_m2": null, "ionisation_energy_eV": null, "electron_affinity_eV": null}, "structure": {"cell": {"a": 4.184, "c": 24.708}, "sites": [["Sn", "3a", 0, 0, 0], ["Ge", "3a", 0, 0, 0.1752], ["Te", "3a", 0, 0, 0.5974], ["Te", "3a", 0, 0, 0.7841]], "relaxed_in": "r²SCAN+rVV10", "starting_structure": "a calculated one from the Alexandria database", "slab": {"atoms": 48, "thickness_A": 20.9, "surface_cell": {"a": 4.18, "b": 17.17, "gamma": 90.0}}}, "ground_state": {"method": "r²SCAN+rVV10", "program": "dft", "energy_above_hull_meV_per_atom": 63, "magnetic_order": "none"}, "notes_on_the_results": {"notes": ["As cut, the slab seems to have an electric field inside, from a polar cut or from charge that passes between its sides, and it wasn't relaxed. Another termination of this face needn't have one. Such a field tilts a slab's levels, and makes its energy depend on its thickness. So its figures are unreliable, and none is given as a value.", "The remaining notes are on the crystal's structure and ground state.", "Another structure of this formula, one from Alexandria in space group R-3m, lies 27 meV per atom below the crystal.", "In r²SCAN+rVV10, a gap as narrow as this crystal's is often half the real one, or less."], "on_the_method": {"known_error": "None applies, since it gives no value."}}, "run_times": {"this_property": ["The learned potential PET-OMat, first guess at the structure, which DFT may not use (4 atoms): 12 s on 4 vCPUs (AMD EPYC).", "The learned potential PET-OMat, screening and relaxations of candidate slabs, 6 runs (at most 128 atoms): from 32 s (1 face) to 2.8 min (12 faces) on 16 vCPUs, summing to 7.1 min.", "r²SCAN+rVV10 single point, 16 runs: from 13 s (4 atoms, 245 k-points) to 2.0 min (4 atoms, 1,729 k-points) on 4 vCPUs (AMD EPYC), summing to 11 min.", "r²SCAN+rVV10 single point, 33 runs: from 14 s (12 atoms, 169 k-points, cell with vacuum) to 4.5 min (56 atoms, 42 k-points, cell with vacuum) on 16 vCPUs, summing to 50 min.", "r²SCAN+rVV10 relaxation in a fixed cell, 3 runs (cell with vacuum): from 51 s (28 atoms, 18 k-points, 6 steps) to 78 s (28 atoms, 36 k-points, 6 steps) on 16 vCPUs (AMD EPYC), summing to 3.1 min.", "r²SCAN+rVV10 single point with band energies (28 atoms, 78 k-points, bands at 21 k-points, cell with vacuum): 1.7 min on 16 vCPUs (AMD EPYC).", "r²SCAN+rVV10 single point with band energies (4 atoms, 196 k-points, bands at 1 k-point): 8 s on 4 vCPUs (AMD EPYC).", "HSE06 single point with band energies (4 atoms, 196 k-points, bands at 7 k-points): 33 s on 16 vCPUs (AMD EPYC).", "HSE06 single point (20 atoms, 15 k-points, cell with vacuum): 12 min on 16 vCPUs (AMD EPYC).", "Together these used 21 vCPU-hours.", "These runs were for 13 cuts of its faces together."]}}